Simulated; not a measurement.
{"material": "amorphous Hf₄₃Si₂₆Al₂₅Zr₆ oxide", "family": "amorphous high-κ oxides", "design": {"base": "Hf", "second": "Zr", "second_percent": 6, "third": "Al", "third_percent": 25, "fourth": "Si", "fourth_percent": 26, "nitrogen": 0}, "nominal_atomic_percent": {"Al": 8.7, "Hf": 14.96, "O": 65.22, "Si": 9.04, "Zr": 2.09}, "method": "One cell of this glass, which learned potentials quenched from the melt and DFT then relaxed. One cell's values scatter about the glass's. Springs kept the hot anions from pairing. So fast a quench leaves more disorder than a real glass has, and the composition may really crystallise or unmix. VASP then calculated the cells in r²SCAN+rVV10 at one k-point, without spin. A cell counts as relaxed if no force is over 0.15 eV/Å. A learned potential proposes how the ions follow a strain or a field, and directions in which it slides are pinned. That can leave one cell's modulus a fifth too high. The moduli are Voigt's averages, an upper bound. Neighbours are counted within 1.32 times the cation's usual distance to its three nearest anions, and their means are over the cations. The mean bond length averages each kind of bond's median. The formation energy is from the elements' crystals and molecules, whose runs had their own cutoff and k-meshes, with no correction. The electrons' responses are plain r²SCAN's. The spectrum is of independent electrons on a finer mesh, with the empty bands raised by HSE06's shift. Tauc's line is fitted where α is 30,000 to 200,000 per cm, and no gap is given where it ends well below the cells' lowest transitions. The index is at 633 nm, from ε∞ in a finite field, with that spectrum's dispersion.", "check_against_measurements": {"summary": "Against measurements on dense films and bulk glasses of oxides and oxynitrides, this method's mean error, and its root-mean-square error in a change, were: density 1% low and 5% (45 cases); Young's modulus 18% low and 21% (29 cases); index 1% high and 3% (34 cases); dielectric constant κ 3% low and 37% (76 cases); Tauc gap 13% low and 23% (31 cases, and 1 with no value). Over amorphous materials of all sorts, they were 1% high and 2% for 50 bond lengths, and 1% high and 13% for 53 coordination numbers. No formation energy or thermal conductivity was compared.", "properties": {"density": {"bar": "met", "least_change_taken_as_resolved": "12%"}, "Young's modulus": {"bar": "missed, with an error in a change of 21% (23% among films), against a bar of 11% and 64% for predicting no change", "least_change_taken_as_resolved": "26%"}, "refractive index": {"bar": "missed, with an error in a change of 4.1% among films, against a bar of 3.5% and 19% for predicting no change", "least_change_taken_as_resolved": "7%"}, "dielectric constant κ": {"bar": "missed, with an error in a change of 37% (45% among films), against a bar of 15% and 90% for predicting no change", "least_change_taken_as_resolved": "57%"}, "Tauc gap": {"bar": "missed, with an error in a change of 23%, against a bar of 9% and 39% for predicting no change", "least_change_taken_as_resolved": "26%"}, "mean bond length": {"bar": "missed, with an error in a change of 2.7% among films, against a bar of 2% and 22% for predicting no change", "least_change_taken_as_resolved": "4%"}, "mean coordination number": {"bar": "missed, with an error in a change of 13% (15% among films), against a bar of 10% and 69% for predicting no change", "least_change_taken_as_resolved": "17%"}}}, "atoms_in_the_cell": {"Al": 8, "Hf": 15, "O": 64, "Si": 9, "Zr": 2}, "density_g_per_cm3": 6.125, "youngs_modulus_gpa": 128.389, "mean_coordination": 5.235, "mean_bond_length_angstrom": 1.953, "formation_energy_ev_per_atom": -3.368, "static_dielectric_constant": 11.713, "refractive_index": 1.87, "tauc_gap_ev": 5.778, "bulk_modulus_gpa": 104.097, "shear_modulus_gpa": 49.593, "electronic_dielectric_constant": 3.418, "hse06_gap_between_levels_at_gamma_ev": 5.536, "failures": [], "structure_from_the_learned_potential": {"cubic_cell_side_angstrom": 10.588, "positions_angstrom": {"Al": [[6.759, 1.717, 3.897], [1.063, 2.803, 3.619], [8.849, 3.416, 4.139], [8.084, 6.144, 3.805], [0.933, 7.266, 1.199], [4.031, 6.89, 1.365], [1.634, 7.437, 4.192], [4.868, 3.736, 6.1]], "Hf": [[2.635, 6.498, 8.95], [1.813, 0.362, 9.078], [0.109, 3.912, 1.006], [5.139, 7.666, 4.651], [10.021, 2.532, 8.854], [5.491, 9.572, 1.932], [6.746, 1.743, 0.548], [2.693, 3.402, 8.563], [8.149, 7.144, 8.569], [10.191, 0.067, 0.939], [5.12, 9.479, 9.29], [5.635, 4.447, 2.528], [0.198, 8.259, 7.091], [6.009, 4.734, 10.003], [8.255, 10.47, 8.741]], "O": [[0.851, 3.791, 9.724], [3.209, 6.583, 4.589], [9.715, 2.318, 0.385], [0.456, 0.888, 2.869], [1.669, 0.297, 0.511], [4.791, 2.72, 1.648], [9.687, 3.887, 7.501], [10.55, 2.622, 5.235], [2.498, 6.878, 0.369], [1.695, 4.399, 4.411], [6.42, 9.282, 4.025], [8.108, 5.38, 9.988], [7.253, 8.62, 1.823], [3.902, 4.882, 9.428], [3.099, 0.508, 5.528], [4.003, 0.196, 2.831], [8.315, 1.725, 4.792], [5.473, 5.861, 0.942], [5.286, 0.274, 0.225], [9.181, 1.184, 7.273], [3.063, 1.869, 9.866], [6.365, 3.09, 6.87], [8.759, 7.688, 10.355], [0.172, 8.821, 1.09], [4.292, 7.52, 8.312], [1.224, 6.645, 2.754], [7.126, 3.442, 3.572], [9.016, 5.027, 4.848], [2.727, 2.097, 3.623], [10.204, 10.52, 5.308], [3.65, 5.314, 2.417], [6.279, 6.1, 3.841], [1.741, 3.15, 1.748], [4.429, 4.147, 4.388], [3.618, 2.931, 6.965], [4.419, 8.001, 2.739], [6.898, 8.816, 8.924], [1.52, 9.817, 7.072], [5.602, 2.784, 9.426], [8.576, 7.756, 4.17], [8.154, 0.171, 0.159], [4.662, 8.428, 0.329], [10.319, 0.233, 9.392], [1.224, 1.913, 8.025], [1.22, 9.112, 3.958], [9.026, 8.921, 7.705], [10.066, 3.44, 2.897], [10.419, 5.946, 0.595], [8.327, 5.905, 2.065], [3.805, 8.686, 5.846], [0.742, 7.002, 5.641], [6.243, 7.553, 6.408], [5.248, 1.639, 4.714], [3.623, 10.245, 8.115], [1.222, 7.853, 8.709], [9.672, 6.477, 7.451], [6.412, 6.015, 8.437], [9.172, 9.932, 3.012], [6.926, 3.705, 0.945], [4.67, 5.447, 6.598], [1.781, 5.166, 7.659], [7.891, 2.171, 9.1], [6.762, 0.861, 2.375], [6.32, 0.552, 8.118]], "Si": [[3.815, 1.083, 4.224], [7.893, 8.892, 3.274], [3.113, 5.071, 3.953], [9.61, 1.363, 5.752], [0.068, 10.182, 3.781], [6.484, 2.187, 8.174], [8.795, 6.297, 0.589], [3.068, 9.895, 6.564], [5.348, 6.64, 7.37]], "Zr": [[3.086, 1.682, 1.398], [0.1, 5.022, 6.294]]}}, "structure_relaxed_by_dft": {"cubic_cell_side_angstrom": 10.567, "positions_angstrom": {"Al": [[6.746, 1.702, 3.903], [1.053, 2.781, 3.604], [8.829, 3.401, 4.145], [8.083, 6.139, 3.801], [0.932, 7.26, 1.194], [4.027, 6.884, 1.357], [1.644, 7.421, 4.173], [4.872, 3.72, 6.072]], "Hf": [[2.619, 6.489, 8.931], [1.798, 0.352, 9.063], [0.11, 3.919, 1.015], [5.127, 7.633, 4.64], [9.999, 2.531, 8.841], [5.482, 9.554, 1.921], [6.719, 1.751, 0.555], [2.694, 3.388, 8.548], [8.119, 7.135, 8.528], [10.144, 0.081, 0.943], [5.105, 9.459, 9.266], [5.63, 4.443, 2.517], [0.183, 8.257, 7.056], [5.995, 4.731, 9.983], [8.235, 10.438, 8.733]], "O": [[0.862, 3.783, 9.715], [3.206, 6.561, 4.573], [9.699, 2.315, 0.393], [0.449, 0.904, 2.881], [1.651, 0.306, 0.52], [4.787, 2.714, 1.625], [9.668, 3.883, 7.488], [10.53, 2.593, 5.224], [2.494, 6.876, 0.368], [1.686, 4.379, 4.408], [6.4, 9.272, 4.033], [8.083, 5.386, 9.969], [7.236, 8.585, 1.84], [3.892, 4.88, 9.409], [3.081, 0.504, 5.523], [4.002, 0.191, 2.833], [8.297, 1.7, 4.789], [5.468, 5.862, 0.941], [5.269, 0.271, 0.224], [9.161, 1.175, 7.264], [3.062, 1.85, 9.841], [6.375, 3.093, 6.847], [8.747, 7.704, 10.31], [0.171, 8.813, 1.104], [4.278, 7.51, 8.296], [1.206, 6.616, 2.749], [7.111, 3.425, 3.575], [8.998, 5.015, 4.841], [2.718, 2.087, 3.613], [10.178, 10.459, 5.304], [3.644, 5.304, 2.397], [6.279, 6.088, 3.833], [1.738, 3.151, 1.749], [4.422, 4.128, 4.364], [3.635, 2.913, 6.953], [4.404, 7.986, 2.739], [6.877, 8.793, 8.912], [1.502, 9.809, 7.058], [5.59, 2.78, 9.406], [8.563, 7.75, 4.196], [8.121, 0.165, 0.173], [4.652, 8.406, 0.333], [10.285, 0.233, 9.379], [1.219, 1.907, 8.004], [1.254, 9.1, 3.933], [8.992, 8.905, 7.67], [10.038, 3.43, 2.894], [10.406, 5.951, 0.569], [8.33, 5.918, 2.061], [3.793, 8.656, 5.841], [0.755, 6.996, 5.622], [6.248, 7.545, 6.399], [5.235, 1.636, 4.72], [3.606, 10.221, 8.101], [1.223, 7.859, 8.68], [9.663, 6.472, 7.427], [6.389, 6.0, 8.418], [9.157, 9.913, 3.005], [6.926, 3.711, 0.946], [4.67, 5.441, 6.555], [1.777, 5.148, 7.64], [7.876, 2.154, 9.091], [6.743, 0.858, 2.378], [6.299, 0.547, 8.101]], "Si": [[3.805, 1.078, 4.224], [7.874, 8.88, 3.291], [3.1, 5.048, 3.933], [9.595, 1.336, 5.744], [0.079, 10.151, 3.768], [6.471, 2.184, 8.153], [8.782, 6.315, 0.576], [3.053, 9.867, 6.555], [5.333, 6.63, 7.352]], "Zr": [[3.074, 1.668, 1.395], [0.11, 5.021, 6.283]]}}, "run_times": ["melt and quench on the learned potential PET-MAD-S 1.6 (with VASP's single points, to correct its pressure), 6 runs (98 to 103 atoms): 3,108 to 5,863 s each on 4 vCPUs (AMD EPYC, Intel Xeon).", "r²SCAN+rVV10 relaxation in VASP, 6 runs (98 to 103 atoms): 214 to 375 s each on 16 vCPUs (AMD EPYC, Intel Xeon).", "r²SCAN response to a field in VASP, 4 runs (98 to 103 atoms): 793 to 1,730 s each on 16 vCPUs (AMD EPYC, Intel Xeon).", "r²SCAN+rVV10 force constants in VASP, 4 runs (98 to 103 atoms): 403 to 658 s each on 16 vCPUs (AMD EPYC, Intel Xeon).", "r²SCAN+rVV10 elastic constants in VASP, 6 runs (98 to 103 atoms): 822 to 1,163 s each on 16 vCPUs (AMD EPYC, Intel Xeon).", "HSE06 levels in VASP, 4 runs (98 to 103 atoms): 103 to 247 s each on 16 vCPUs (Intel Xeon).", "r²SCAN optical spectrum in VASP, 4 runs (98 to 103 atoms): 477 to 585 s each on 16 vCPUs (Intel Xeon)."]}